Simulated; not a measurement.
{"material": "amorphous Ca₀.₉Ti₀.₁O₁.₁ on 4H-SiC", "family": "amorphous insulators on GaN and silicon carbide", "design": {"channel": "4H-SiC", "host": "Ca", "guest": "Ti", "share": 0.1, "nitrogen": 0}, "what": "one periodic stack of amorphous Ca₀.₉Ti₀.₁O₁.₁ and 4H-SiC(0001), with two interfaces", "formula": "Ca44Ti5C120H24O66Si120", "method": "Quenched from the melt with the learned potential PET-MAD, and partly relaxed in r²SCAN with the channel's inner planes held. The barriers use this stack's line-up, HSE06 edges for the channel, and dielectric-dependent PBE0 edges for the vibrating glass. The channel is two mirrored halves, whose backs are capped with hydrogen and face each other across a gap.", "check_against_measurements": {"summary": "Barriers for holes were compared with 18 photoemission values from three groups, mostly of simple oxides on GaN. A change of insulator within one group's values was 0.63 eV off, against 1.03 eV for predicting no change, but among the metal oxides alone it was hardly better than predicting no change. Barriers for electrons failed the same check (1.6 eV off, no better than no change), and oxynitrides, the interface's own dipole and the other properties are unchecked.", "properties": {"barrier for holes": {"bar": "missed, with an error in a change of 0.63 eV, where 0.5 was allowed and predicting no change gives 1.03", "least_change_taken_as_resolved": "0.65 eV"}}, "failed": {"barrier for electrons": "an error in a change of 1.63 eV, against a bar of 0.50 and 1.60 for predicting no change"}}, "known_limit": "Against 12 measured cases on GaN and SiC, ten of this method's conduction edges were within about 0.8 eV, as often high as low. MgO's was about 3 eV too low, and that of an oxide of Al and Ti 1.5 eV too high. So a change in the barrier for electrons between insulators was no better than predicting none.", "caveats": ["By our own rule, a cell is partly crystallised if its cations' strongest Bragg peak is over half a perfect crystal's. Glassy ones have 0.15 to 0.4 of it, and some lie between.", "The hybrid's gaps of these glasses can miss those of real films by about 2 eV either way. Silica's is 9.9 eV against a measured 8.9 (Afanas'ev and Stesmans, 2000), and MgO's barriers on GaN are 2.3 eV for holes and 0.1 for electrons, against a measured 1.2 and 2.8 (Supardan and colleagues, 2019)."], "quench_ps": 13.8, "partly_crystallised": false, "strongest_bragg_peak_of_the_cations": 0.291, "barriers_ev": {"electrons": -0.638, "holes": 2.641}, "r2scan_gap_at_one_k_point_ev": 0.96, "largest_force_left_ev_angstrom": 0.144, "structure_from_learned_potential": {"lattice_angstrom": [[9.228, 5.328, 0.0], [-9.228, 5.328, 0.0], [0.0, 0.0, 54.052]], "sites_fractional": [["Si", 0.0001, 0.499, 0.5081], ["Si", 0.1642, 0.8331, 0.5089], ["Si", 0.0038, 0.9966, 0.5078], ["Si", 0.1646, 0.3353, 0.5081], ["Si", 0.3376, 0.6668, 0.508], ["Si", 0.3356, 0.176, 0.5076], ["Si", 0.5072, 0.5051, 0.5076], ["Si", 0.673, 0.8448, 0.5067], ["Si", 0.5, 0.9991, 0.4997], ["Si", 0.6607, 0.3264, 0.5074], ["Si", 0.8368, 0.67, 0.5067], ["Si", 0.8404, 0.1696, 0.5076], ["C", 0.1685, 0.6679, 0.4967], ["C", 0.333, 0.0027, 0.4965], ["C", 0.1664, 0.1683, 0.4959], ["C", 0.3355, 0.4999, 0.496], ["C", 0.5006, 0.833, 0.4943], ["C", 0.5023, 0.3364, 0.4949], ["C", 0.6707, 0.6738, 0.4956], ["C", 0.8409, 0.0053, 0.4951], ["C", 0.6698, 0.165, 0.495], ["C", 0.8311, 0.4971, 0.4962], ["C", 0.0034, 0.8331, 0.4947], ["C", 0.0009, 0.3358, 0.4951], ["Si", 0.1662, 0.6663, 0.4613], ["Si", 0.3318, 0.0002, 0.4602], ["Si", 0.1663, 0.1675, 0.461], ["Si", 0.3331, 0.4993, 0.461], ["Si", 0.4999, 0.8322, 0.4595], ["Si", 0.5003, 0.3346, 0.4605], ["Si", 0.6675, 0.6679, 0.4607], ["Si", 0.8356, 0.0012, 0.4606], ["Si", 0.6683, 0.1672, 0.4597], ["Si", 0.8329, 0.4996, 0.461], ["Si", 0.0004, 0.833, 0.4604], ["Si", 0.0005, 0.3337, 0.4606], ["C", 0.1667, 0.5, 0.4489], ["C", 0.3333, 0.8333, 0.4489], ["C", 0.1667, 1.0, 0.4489], ["C", 0.3333, 0.3333, 0.4489], ["C", 0.5, 0.6667, 0.4489], ["C", 0.5, 0.1667, 0.4489], ["C", 0.6667, 0.5, 0.4489], ["C", 0.8333, 0.8333, 0.4489], ["C", 0.6667, 1.0, 0.4489], ["C", 0.8333, 0.3333, 0.4489], ["C", 0.0, 0.6667, 0.4489], ["C", 0.0, 0.1667, 0.4489], ["Si", 0.1667, 0.5, 0.4138], ["Si", 0.3333, 0.8333, 0.4138], ["Si", 0.1667, 1.0, 0.4138], ["Si", 0.3333, 0.3333, 0.4138], ["Si", 0.5, 0.6667, 0.4138], ["Si", 0.5, 0.1667, 0.4138], ["Si", 0.6667, 0.5, 0.4138], ["Si", 0.8333, 0.8333, 0.4138], ["Si", 0.6667, 1.0, 0.4138], ["Si", 0.8333, 0.3333, 0.4138], ["Si", 0.0, 0.6667, 0.4138], ["Si", 0.0, 0.1667, 0.4138], ["C", 0.1667, 0.6667, 0.4022], ["C", 0.3333, 0.0, 0.4022], ["C", 0.1667, 0.1667, 0.4022], ["C", 0.3333, 0.5, 0.4022], ["C", 0.5, 0.8333, 0.4022], ["C", 0.5, 0.3333, 0.4022], ["C", 0.6667, 0.6667, 0.4022], ["C", 0.8333, 0.0, 0.4022], ["C", 0.6667, 0.1667, 0.4022], ["C", 0.8333, 0.5, 0.4022], ["C", 0.0, 0.8333, 0.4022], ["C", 0.0, 0.3333, 0.4022], ["Si", 0.1667, 0.6667, 0.3672], ["Si", 0.3333, 0.0, 0.3672], ["Si", 0.1667, 0.1667, 0.3672], ["Si", 0.3333, 0.5, 0.3672], ["Si", 0.5, 0.8333, 0.3672], ["Si", 0.5, 0.3333, 0.3672], ["Si", 0.6667, 0.6667, 0.3672], ["Si", 0.8333, 0.0, 0.3672], ["Si", 0.6667, 0.1667, 0.3672], ["Si", 0.8333, 0.5, 0.3672], ["Si", 0.0, 0.8333, 0.3672], ["Si", 0.0, 0.3333, 0.3672], ["C", 1.0, 0.5, 0.3557], ["C", 0.1667, 0.8333, 0.3557], ["C", 0.0, 0.0, 0.3557], ["C", 0.1667, 0.3333, 0.3557], ["C", 0.3333, 0.6667, 0.3557], ["C", 0.3333, 0.1667, 0.3557], ["C", 0.5, 0.5, 0.3557], ["C", 0.6667, 0.8333, 0.3557], ["C", 0.5, 1.0, 0.3557], ["C", 0.6667, 0.3333, 0.3557], ["C", 0.8333, 0.6667, 0.3557], ["C", 0.8333, 0.1667, 0.3557], ["Si", 1.0, 0.5, 0.3207], ["Si", 0.1667, 0.8333, 0.3207], ["Si", 0.0, 0.0, 0.3207], ["Si", 0.1667, 0.3333, 0.3207], ["Si", 0.3333, 0.6667, 0.3207], ["Si", 0.3333, 0.1667, 0.3207], ["Si", 0.5, 0.5, 0.3207], ["Si", 0.6667, 0.8333, 0.3207], ["Si", 0.5, 1.0, 0.3207], ["Si", 0.6667, 0.3333, 0.3207], ["Si", 0.8333, 0.6667, 0.3207], ["Si", 0.8333, 0.1667, 0.3207], ["C", 0.1667, 0.6667, 0.309], ["C", 0.3333, 0.0, 0.309], ["C", 0.1667, 0.1667, 0.309], ["C", 0.3333, 0.5, 0.309], ["C", 0.5, 0.8333, 0.309], ["C", 0.5, 0.3333, 0.309], ["C", 0.6667, 0.6667, 0.309], ["C", 0.8333, 0.0, 0.309], ["C", 0.6667, 0.1667, 0.309], ["C", 0.8333, 0.5, 0.309], ["C", 0.0, 0.8333, 0.309], ["C", 0.0, 0.3333, 0.309], ["H", 0.1667, 0.6667, 0.2892], ["H", 0.3333, 0.0, 0.2892], ["H", 0.1667, 0.1667, 0.2892], ["H", 0.3333, 0.5, 0.2892], ["H", 0.5, 0.8333, 0.2892], ["H", 0.5, 0.3333, 0.2892], ["H", 0.6667, 0.6667, 0.2892], ["H", 0.8333, 0.0, 0.2892], ["H", 0.6667, 0.1667, 0.2892], ["H", 0.8333, 0.5, 0.2892], ["H", 0.0, 0.8333, 0.2892], ["H", 0.0, 0.3333, 0.2892], ["Si", 0.0017, 0.5046, 0.9976], ["Si", 0.1696, 0.8378, 0.9999], ["Si", 0.0023, 0.0034, 0.0009], ["Si", 0.1734, 0.3351, 0.9987], ["Si", 0.3341, 0.6671, 0.9981], ["Si", 0.3386, 0.1693, 0.9992], ["Si", 0.5046, 0.5046, 0.9973], ["Si", 0.6694, 0.8368, 0.999], ["Si", 0.5004, 0.9974, 0.9984], ["Si", 0.6683, 0.3367, 0.9973], ["Si", 0.8351, 0.6742, 0.9991], ["Si", 0.8324, 0.1681, 0.008], ["C", 0.1671, 0.667, 0.0109], ["C", 0.3382, 0.0029, 0.0115], ["C", 0.1706, 0.1693, 0.0117], ["C", 0.3359, 0.5018, 0.0106], ["C", 0.5012, 0.8336, 0.011], ["C", 0.5045, 0.3373, 0.0106], ["C", 0.6678, 0.6703, 0.0111], ["C", 0.8342, 0.0017, 0.0128], ["C", 0.6652, 0.1688, 0.0111], ["C", 0.8347, 0.5026, 0.0101], ["C", 0.0018, 0.8368, 0.012], ["C", 0.0029, 0.3364, 0.0104], ["Si", 0.1666, 0.6667, 0.0459], ["Si", 0.3341, 0.0002, 0.0462], ["Si", 0.1684, 0.1674, 0.0463], ["Si", 0.3345, 0.5004, 0.0457], ["Si", 0.4993, 0.8325, 0.0459], ["Si", 0.5011, 0.3348, 0.0457], ["Si", 0.666, 0.6666, 0.0459], ["Si", 0.8331, 0.9989, 0.0476], ["Si", 0.6648, 0.167, 0.0469], ["Si", 0.8334, 0.501, 0.0456], ["Si", 0.0004, 0.8336, 0.0465], ["Si", 0.0019, 0.3352, 0.0468], ["C", 0.1667, 0.5, 0.0581], ["C", 0.3333, 0.8333, 0.0581], ["C", 0.1667, 1.0, 0.0581], ["C", 0.3333, 0.3333, 0.0581], ["C", 0.5, 0.6667, 0.0581], ["C", 0.5, 0.1667, 0.0581], ["C", 0.6667, 0.5, 0.0581], ["C", 0.8333, 0.8333, 0.0581], ["C", 0.6667, 1.0, 0.0581], ["C", 0.8333, 0.3333, 0.0581], ["C", 0.0, 0.6667, 0.0581], ["C", 0.0, 0.1667, 0.0581], ["Si", 0.1667, 0.5, 0.0932], ["Si", 0.3333, 0.8333, 0.0932], ["Si", 0.1667, 1.0, 0.0932], ["Si", 0.3333, 0.3333, 0.0932], ["Si", 0.5, 0.6667, 0.0932], ["Si", 0.5, 0.1667, 0.0932], ["Si", 0.6667, 0.5, 0.0932], ["Si", 0.8333, 0.8333, 0.0932], ["Si", 0.6667, 1.0, 0.0932], ["Si", 0.8333, 0.3333, 0.0932], ["Si", 0.0, 0.6667, 0.0932], ["Si", 0.0, 0.1667, 0.0932], ["C", 0.1667, 0.6667, 0.1048], ["C", 0.3333, 0.0, 0.1048], ["C", 0.1667, 0.1667, 0.1048], ["C", 0.3333, 0.5, 0.1048], ["C", 0.5, 0.8333, 0.1048], ["C", 0.5, 0.3333, 0.1048], ["C", 0.6667, 0.6667, 0.1048], ["C", 0.8333, 0.0, 0.1048], ["C", 0.6667, 0.1667, 0.1048], ["C", 0.8333, 0.5, 0.1048], ["C", 0.0, 0.8333, 0.1048], ["C", 0.0, 0.3333, 0.1048], ["Si", 0.1667, 0.6667, 0.1398], ["Si", 0.3333, 0.0, 0.1398], ["Si", 0.1667, 0.1667, 0.1398], ["Si", 0.3333, 0.5, 0.1398], ["Si", 0.5, 0.8333, 0.1398], ["Si", 0.5, 0.3333, 0.1398], ["Si", 0.6667, 0.6667, 0.1398], ["Si", 0.8333, 0.0, 0.1398], ["Si", 0.6667, 0.1667, 0.1398], ["Si", 0.8333, 0.5, 0.1398], ["Si", 0.0, 0.8333, 0.1398], ["Si", 0.0, 0.3333, 0.1398], ["C", 1.0, 0.5, 0.1513], ["C", 0.1667, 0.8333, 0.1513], ["C", 0.0, 0.0, 0.1513], ["C", 0.1667, 0.3333, 0.1513], ["C", 0.3333, 0.6667, 0.1513], ["C", 0.3333, 0.1667, 0.1513], ["C", 0.5, 0.5, 0.1513], ["C", 0.6667, 0.8333, 0.1513], ["C", 0.5, 1.0, 0.1513], ["C", 0.6667, 0.3333, 0.1513], ["C", 0.8333, 0.6667, 0.1513], ["C", 0.8333, 0.1667, 0.1513], ["Si", 1.0, 0.5, 0.1863], ["Si", 0.1667, 0.8333, 0.1863], ["Si", 0.0, 0.0, 0.1863], ["Si", 0.1667, 0.3333, 0.1863], ["Si", 0.3333, 0.6667, 0.1863], ["Si", 0.3333, 0.1667, 0.1863], ["Si", 0.5, 0.5, 0.1863], ["Si", 0.6667, 0.8333, 0.1863], ["Si", 0.5, 1.0, 0.1863], ["Si", 0.6667, 0.3333, 0.1863], ["Si", 0.8333, 0.6667, 0.1863], ["Si", 0.8333, 0.1667, 0.1863], ["C", 0.1667, 0.6667, 0.198], ["C", 0.3333, 0.0, 0.198], ["C", 0.1667, 0.1667, 0.198], ["C", 0.3333, 0.5, 0.198], ["C", 0.5, 0.8333, 0.198], ["C", 0.5, 0.3333, 0.198], ["C", 0.6667, 0.6667, 0.198], ["C", 0.8333, 0.0, 0.198], ["C", 0.6667, 0.1667, 0.198], ["C", 0.8333, 0.5, 0.198], ["C", 0.0, 0.8333, 0.198], ["C", 0.0, 0.3333, 0.198], ["H", 0.1667, 0.6667, 0.2178], ["H", 0.3333, 0.0, 0.2178], ["H", 0.1667, 0.1667, 0.2178], ["H", 0.3333, 0.5, 0.2178], ["H", 0.5, 0.8333, 0.2178], ["H", 0.5, 0.3333, 0.2178], ["H", 0.6667, 0.6667, 0.2178], ["H", 0.8333, 0.0, 0.2178], ["H", 0.6667, 0.1667, 0.2178], ["H", 0.8333, 0.5, 0.2178], ["H", 0.0, 0.8333, 0.2178], ["H", 0.0, 0.3333, 0.2178], ["Ca", 0.5375, 0.9201, 0.8883], ["Ca", 0.7229, 0.2399, 0.8632], ["O", 0.6428, 0.2914, 0.5366], ["O", 0.7957, 0.7731, 0.5793], ["Ca", 0.8312, 0.8403, 0.9392], ["O", 0.5232, 0.513, 0.5374], ["O", 0.7888, 0.7156, 0.6441], ["O", 0.9972, 0.085, 0.9238], ["Ca", 0.1784, 0.7023, 0.9437], ["Ca", 0.9016, 0.9047, 0.6166], ["Ca", 0.4963, 0.7103, 0.7167], ["O", 0.5814, 0.0104, 0.8473], ["Ca", 0.9727, 0.5043, 0.6138], ["Ca", 0.2158, 0.9296, 0.8995], ["Ca", 0.5014, 0.855, 0.6117], ["O", 0.3406, 0.1702, 0.9692], ["O", 0.7811, 0.989, 0.6431], ["O", 0.6937, 0.1586, 0.9001], ["Ca", 0.2165, 0.3713, 0.6087], ["O", 0.7403, 0.9868, 0.7962], ["O", 0.3555, 0.2521, 0.596], ["O", 0.4063, 0.4836, 0.7319], ["O", 0.0124, 0.4716, 0.7422], ["O", 0.9765, 0.0927, 0.7359], ["Ca", 0.2883, 0.0557, 0.5692], ["Ti", 0.7398, 0.0751, 0.8264], ["O", 0.6821, 0.3453, 0.7568], ["O", 0.7157, 0.8458, 0.7316], ["Ca", 0.5824, 0.4855, 0.7537], ["O", 0.172, 0.8477, 0.9704], ["Ca", 0.5167, 0.8257, 0.9442], ["O", 0.0528, 0.3246, 0.6373], ["Ca", 0.8342, 0.732, 0.7149], ["Ti", 0.6876, 0.8093, 0.6665], ["O", 0.8781, 0.5314, 0.6943], ["O", 0.1176, 0.9979, 0.6411], ["O", 0.8448, 0.1792, 0.5378], ["O", 0.5054, 0.5049, 0.9675], ["O", 0.359, 0.8556, 0.9152], ["Ca", 0.7147, 0.4891, 0.6638], ["O", 0.7485, 0.2374, 0.8138], ["Ca", 0.6655, 0.1001, 0.6633], ["Ca", 0.5662, 0.5698, 0.6221], ["Ca", 0.8566, 0.0692, 0.8938], ["O", 0.1113, 0.6741, 0.6442], ["O", 0.8326, 0.3181, 0.5807], ["O", 0.1904, 0.2593, 0.6918], ["Ca", 0.2121, 0.697, 0.5632], ["O", 0.8701, 0.1443, 0.852], ["O", 0.3626, 0.6808, 0.5373], ["Ca", 0.7951, 0.4766, 0.5586], ["Ca", 0.8622, 0.0091, 0.5622], ["O", 0.125, 0.4876, 0.5844], ["O", 0.3599, 0.9051, 0.5857], ["Ca", 0.1002, 0.6501, 0.7147], ["O", 0.3379, 0.191, 0.537], ["O", 0.8839, 0.9297, 0.6884], ["O", 0.2591, 0.5964, 0.6957], ["Ti", 0.8113, 0.0338, 0.7162], ["Ca", 0.831, 0.9031, 0.7668], ["Ca", 0.3405, 0.3369, 0.9442], ["Ca", 0.3884, 0.4588, 0.6807], ["Ca", 0.8362, 0.5273, 0.947], ["O", 0.0268, 0.7756, 0.9227], ["O", 0.3315, 0.1432, 0.9183], ["O", 0.7156, 0.0984, 0.7355], ["O", 0.691, 0.99, 0.5891], ["O", 0.8486, 0.6737, 0.5366], ["O", 0.864, 0.199, 0.6921], ["Ca", 0.8886, 0.5195, 0.7705], ["Ca", 0.3515, 0.769, 0.6645], ["O", 0.598, 0.8927, 0.686], ["O", 0.0166, 0.209, 0.5836], ["O", 0.6718, 0.3283, 0.967], ["O", 0.1497, 0.3394, 0.5382], ["O", 0.8355, 0.6859, 0.9694], ["Ca", 0.5629, 0.703, 0.5618], ["Ca", 0.8019, 0.3283, 0.7215], ["O", 0.0026, 0.9738, 0.5374], ["O", 0.4356, 0.9793, 0.6415], ["O", 0.987, 0.662, 0.5825], ["O", 0.6725, 0.8793, 0.5356], ["Ca", 0.8396, 0.1817, 0.6142], ["O", 0.0004, 0.5, 0.9672], ["Ca", 0.1295, 0.061, 0.7121], ["O", 0.5141, 0.7118, 0.6467], ["Ca", 0.9962, 0.4301, 0.6678], ["O", 0.6763, 0.8635, 0.9109], ["O", 0.4832, 0.389, 0.6503], ["O", 0.6328, 0.6463, 0.6884], ["Ca", 0.0138, 0.8037, 0.6662], ["O", 0.0757, 0.9427, 0.5868], ["Ca", 0.6792, 0.145, 0.7746], ["Ca", 0.3738, 0.1714, 0.6337], ["Ti", 0.0053, 0.3432, 0.5639], ["Ti", 0.9635, 0.7987, 0.5652], ["Ca", 0.3437, 0.368, 0.5616], ["O", 0.1653, 0.3273, 0.9687], ["O", 0.69, 0.8587, 0.9695], ["O", 0.998, 0.4914, 0.5384], ["O", 0.789, 0.3402, 0.6432], ["Ca", 0.5115, 0.1427, 0.9393], ["Ca", 0.0151, 0.1355, 0.6633], ["Ca", 0.1634, 0.3793, 0.7253], ["O", 0.3331, 0.6706, 0.9682], ["Ca", 0.6339, 0.1067, 0.5616], ["O", 0.8157, 0.6746, 0.7583], ["Ca", 0.9487, 0.1804, 0.9542], ["Ca", 0.1472, 0.0041, 0.9464], ["O", 0.0921, 0.8447, 0.706], ["Ca", 0.1934, 0.8625, 0.6166], ["O", 0.9871, 0.0096, 0.9713], ["O", 0.1615, 0.8411, 0.539], ["O", 0.4275, 0.5803, 0.5935], ["O", 0.5138, 0.0012, 0.9686]]}, "structure_after_r2scan": {"lattice_angstrom": [[9.228, 5.328, 0.0], [-9.228, 5.328, 0.0], [0.0, 0.0, 54.052]], "sites_fractional": [["Si", 0.9966, 0.4969, 0.5081], ["Si", 0.1622, 0.831, 0.5086], ["Si", 0.0005, 0.9938, 0.5083], ["Si", 0.1619, 0.3331, 0.5084], ["Si", 0.3338, 0.6654, 0.508], ["Si", 0.3339, 0.1726, 0.5077], ["Si", 0.5038, 0.5025, 0.5077], ["Si", 0.6693, 0.8414, 0.5067], ["Si", 0.4972, 0.9969, 0.4994], ["Si", 0.6582, 0.3253, 0.507], ["Si", 0.8335, 0.668, 0.5067], ["Si", 0.8372, 0.167, 0.5073], ["C", 0.1653, 0.6654, 0.4967], ["C", 0.3306, 0.0004, 0.4962], ["C", 0.1641, 0.1661, 0.4965], ["C", 0.3327, 0.4983, 0.4964], ["C", 0.4979, 0.8308, 0.4944], ["C", 0.4995, 0.3344, 0.495], ["C", 0.6677, 0.6712, 0.4957], ["C", 0.8379, 0.0025, 0.4954], ["C", 0.6674, 0.1634, 0.495], ["C", 0.8291, 0.4962, 0.4963], ["C", 0.0004, 0.8313, 0.495], ["C", 0.9986, 0.334, 0.4955], ["Si", 0.1655, 0.6657, 0.4612], ["Si", 0.3317, 0.9998, 0.46], ["Si", 0.1659, 0.1671, 0.4612], ["Si", 0.3326, 0.4989, 0.4612], ["Si", 0.4995, 0.8319, 0.4594], ["Si", 0.4998, 0.3343, 0.4605], ["Si", 0.6672, 0.6676, 0.4608], ["Si", 0.8353, 0.0007, 0.4607], ["Si", 0.6678, 0.1666, 0.4596], ["Si", 0.8325, 0.4995, 0.461], ["Si", 0.9999, 0.8327, 0.4606], ["Si", 0.0003, 0.3334, 0.4607], ["C", 0.1667, 0.5, 0.4489], ["C", 0.3333, 0.8333, 0.4489], ["C", 0.1667, 1.0, 0.4489], ["C", 0.3333, 0.3333, 0.4489], ["C", 0.5, 0.6667, 0.4489], ["C", 0.5, 0.1667, 0.4489], ["C", 0.6667, 0.5, 0.4489], ["C", 0.8333, 0.8333, 0.4489], ["C", 0.6667, 1.0, 0.4489], ["C", 0.8333, 0.3333, 0.4489], ["C", 0.0, 0.6667, 0.4489], ["C", 0.0, 0.1667, 0.4489], ["Si", 0.1667, 0.5, 0.4138], ["Si", 0.3333, 0.8333, 0.4138], ["Si", 0.1667, 1.0, 0.4138], ["Si", 0.3333, 0.3333, 0.4138], ["Si", 0.5, 0.6667, 0.4138], ["Si", 0.5, 0.1667, 0.4138], ["Si", 0.6667, 0.5, 0.4138], ["Si", 0.8333, 0.8333, 0.4138], ["Si", 0.6667, 1.0, 0.4138], ["Si", 0.8333, 0.3333, 0.4138], ["Si", 0.0, 0.6667, 0.4138], ["Si", 0.0, 0.1667, 0.4138], ["C", 0.1667, 0.6667, 0.4022], ["C", 0.3333, 0.0, 0.4022], ["C", 0.1667, 0.1667, 0.4022], ["C", 0.3333, 0.5, 0.4022], ["C", 0.5, 0.8333, 0.4022], ["C", 0.5, 0.3333, 0.4022], ["C", 0.6667, 0.6667, 0.4022], ["C", 0.8333, 0.0, 0.4022], ["C", 0.6667, 0.1667, 0.4022], ["C", 0.8333, 0.5, 0.4022], ["C", 0.0, 0.8333, 0.4022], ["C", 0.0, 0.3333, 0.4022], ["Si", 0.1667, 0.6667, 0.3672], ["Si", 0.3333, 0.0, 0.3672], ["Si", 0.1667, 0.1667, 0.3672], ["Si", 0.3333, 0.5, 0.3672], ["Si", 0.5, 0.8333, 0.3672], ["Si", 0.5, 0.3333, 0.3672], ["Si", 0.6667, 0.6667, 0.3672], ["Si", 0.8333, 0.0, 0.3672], ["Si", 0.6667, 0.1667, 0.3672], ["Si", 0.8333, 0.5, 0.3672], ["Si", 0.0, 0.8333, 0.3672], ["Si", 0.0, 0.3333, 0.3672], ["C", 1.0, 0.5, 0.3557], ["C", 0.1667, 0.8333, 0.3557], ["C", 0.0, 0.0, 0.3557], ["C", 0.1667, 0.3333, 0.3557], ["C", 0.3333, 0.6667, 0.3557], ["C", 0.3333, 0.1667, 0.3557], ["C", 0.5, 0.5, 0.3557], ["C", 0.6667, 0.8333, 0.3557], ["C", 0.5, 1.0, 0.3557], ["C", 0.6667, 0.3333, 0.3557], ["C", 0.8333, 0.6667, 0.3557], ["C", 0.8333, 0.1667, 0.3557], ["Si", 1.0, 0.5, 0.3207], ["Si", 0.1667, 0.8333, 0.3207], ["Si", 0.0, 0.0, 0.3207], ["Si", 0.1667, 0.3333, 0.3207], ["Si", 0.3333, 0.6667, 0.3207], ["Si", 0.3333, 0.1667, 0.3207], ["Si", 0.5, 0.5, 0.3207], ["Si", 0.6667, 0.8333, 0.3207], ["Si", 0.5, 1.0, 0.3207], ["Si", 0.6667, 0.3333, 0.3207], ["Si", 0.8333, 0.6667, 0.3207], ["Si", 0.8333, 0.1667, 0.3207], ["C", 0.1667, 0.6667, 0.309], ["C", 0.3333, 0.0, 0.309], ["C", 0.1667, 0.1667, 0.309], ["C", 0.3333, 0.5, 0.309], ["C", 0.5, 0.8333, 0.309], ["C", 0.5, 0.3333, 0.309], ["C", 0.6667, 0.6667, 0.309], ["C", 0.8333, 0.0, 0.309], ["C", 0.6667, 0.1667, 0.309], ["C", 0.8333, 0.5, 0.309], ["C", 0.0, 0.8333, 0.309], ["C", 0.0, 0.3333, 0.309], ["H", 0.1667, 0.6667, 0.2892], ["H", 0.3333, 0.0, 0.2892], ["H", 0.1667, 0.1667, 0.2892], ["H", 0.3333, 0.5, 0.2892], ["H", 0.5, 0.8333, 0.2892], ["H", 0.5, 0.3333, 0.2892], ["H", 0.6667, 0.6667, 0.2892], ["H", 0.8333, 0.0, 0.2892], ["H", 0.6667, 0.1667, 0.2892], ["H", 0.8333, 0.5, 0.2892], ["H", 0.0, 0.8333, 0.2892], ["H", 0.0, 0.3333, 0.2892], ["Si", 0.9981, 0.5006, 0.9985], ["Si", 0.1679, 0.835, 0.9998], ["Si", 0.0019, 0.9996, 0.0012], ["Si", 0.1693, 0.3323, 0.9995], ["Si", 0.3325, 0.6638, 0.9989], ["Si", 0.3356, 0.1669, 0.999], ["Si", 0.5027, 0.5029, 0.9981], ["Si", 0.6686, 0.8356, 0.9994], ["Si", 0.4983, 0.9946, 0.9986], ["Si", 0.6659, 0.3338, 0.9977], ["Si", 0.833, 0.6702, 0.9997], ["Si", 0.8308, 0.1665, 0.0086], ["C", 0.1657, 0.6651, 0.0109], ["C", 0.3361, 0.001, 0.0112], ["C", 0.169, 0.167, 0.0117], ["C", 0.3337, 0.4988, 0.011], ["C", 0.5, 0.8316, 0.0111], ["C", 0.5018, 0.3346, 0.0105], ["C", 0.6668, 0.6689, 0.0113], ["C", 0.8341, 0.0007, 0.0127], ["C", 0.6633, 0.166, 0.0111], ["C", 0.8321, 0.4996, 0.0105], ["C", 0.0006, 0.8333, 0.0121], ["C", 0.0008, 0.3344, 0.0112], ["Si", 0.1662, 0.6666, 0.0459], ["Si", 0.3337, 0.9998, 0.046], ["Si", 0.1683, 0.1669, 0.0464], ["Si", 0.3341, 0.4997, 0.0459], ["Si", 0.4991, 0.8321, 0.046], ["Si", 0.5006, 0.3342, 0.0457], ["Si", 0.6656, 0.6664, 0.0461], ["Si", 0.8332, 0.999, 0.0477], ["Si", 0.6645, 0.1665, 0.047], ["Si", 0.8328, 0.5004, 0.0458], ["Si", 0.0005, 0.8331, 0.0465], ["Si", 0.0014, 0.3347, 0.0472], ["C", 0.1667, 0.5, 0.0581], ["C", 0.3333, 0.8333, 0.0581], ["C", 0.1667, 1.0, 0.0581], ["C", 0.3333, 0.3333, 0.0581], ["C", 0.5, 0.6667, 0.0581], ["C", 0.5, 0.1667, 0.0581], ["C", 0.6667, 0.5, 0.0581], ["C", 0.8333, 0.8333, 0.0581], ["C", 0.6667, 1.0, 0.0581], ["C", 0.8333, 0.3333, 0.0581], ["C", 0.0, 0.6667, 0.0581], ["C", 0.0, 0.1667, 0.0581], ["Si", 0.1667, 0.5, 0.0932], ["Si", 0.3333, 0.8333, 0.0932], ["Si", 0.1667, 1.0, 0.0932], ["Si", 0.3333, 0.3333, 0.0932], ["Si", 0.5, 0.6667, 0.0932], ["Si", 0.5, 0.1667, 0.0932], ["Si", 0.6667, 0.5, 0.0932], ["Si", 0.8333, 0.8333, 0.0932], ["Si", 0.6667, 1.0, 0.0932], ["Si", 0.8333, 0.3333, 0.0932], ["Si", 0.0, 0.6667, 0.0932], ["Si", 0.0, 0.1667, 0.0932], ["C", 0.1667, 0.6667, 0.1048], ["C", 0.3333, 0.0, 0.1048], ["C", 0.1667, 0.1667, 0.1048], ["C", 0.3333, 0.5, 0.1048], ["C", 0.5, 0.8333, 0.1048], ["C", 0.5, 0.3333, 0.1048], ["C", 0.6667, 0.6667, 0.1048], ["C", 0.8333, 0.0, 0.1048], ["C", 0.6667, 0.1667, 0.1048], ["C", 0.8333, 0.5, 0.1048], ["C", 0.0, 0.8333, 0.1048], ["C", 0.0, 0.3333, 0.1048], ["Si", 0.1667, 0.6667, 0.1398], ["Si", 0.3333, 0.0, 0.1398], ["Si", 0.1667, 0.1667, 0.1398], ["Si", 0.3333, 0.5, 0.1398], ["Si", 0.5, 0.8333, 0.1398], ["Si", 0.5, 0.3333, 0.1398], ["Si", 0.6667, 0.6667, 0.1398], ["Si", 0.8333, 0.0, 0.1398], ["Si", 0.6667, 0.1667, 0.1398], ["Si", 0.8333, 0.5, 0.1398], ["Si", 0.0, 0.8333, 0.1398], ["Si", 0.0, 0.3333, 0.1398], ["C", 1.0, 0.5, 0.1513], ["C", 0.1667, 0.8333, 0.1513], ["C", 0.0, 0.0, 0.1513], ["C", 0.1667, 0.3333, 0.1513], ["C", 0.3333, 0.6667, 0.1513], ["C", 0.3333, 0.1667, 0.1513], ["C", 0.5, 0.5, 0.1513], ["C", 0.6667, 0.8333, 0.1513], ["C", 0.5, 1.0, 0.1513], ["C", 0.6667, 0.3333, 0.1513], ["C", 0.8333, 0.6667, 0.1513], ["C", 0.8333, 0.1667, 0.1513], ["Si", 1.0, 0.5, 0.1863], ["Si", 0.1667, 0.8333, 0.1863], ["Si", 0.0, 0.0, 0.1863], ["Si", 0.1667, 0.3333, 0.1863], ["Si", 0.3333, 0.6667, 0.1863], ["Si", 0.3333, 0.1667, 0.1863], ["Si", 0.5, 0.5, 0.1863], ["Si", 0.6667, 0.8333, 0.1863], ["Si", 0.5, 1.0, 0.1863], ["Si", 0.6667, 0.3333, 0.1863], ["Si", 0.8333, 0.6667, 0.1863], ["Si", 0.8333, 0.1667, 0.1863], ["C", 0.1667, 0.6667, 0.198], ["C", 0.3333, 0.0, 0.198], ["C", 0.1667, 0.1667, 0.198], ["C", 0.3333, 0.5, 0.198], ["C", 0.5, 0.8333, 0.198], ["C", 0.5, 0.3333, 0.198], ["C", 0.6667, 0.6667, 0.198], ["C", 0.8333, 0.0, 0.198], ["C", 0.6667, 0.1667, 0.198], ["C", 0.8333, 0.5, 0.198], ["C", 0.0, 0.8333, 0.198], ["C", 0.0, 0.3333, 0.198], ["H", 0.1667, 0.6667, 0.2178], ["H", 0.3333, 0.0, 0.2178], ["H", 0.1667, 0.1667, 0.2178], ["H", 0.3333, 0.5, 0.2178], ["H", 0.5, 0.8333, 0.2178], ["H", 0.5, 0.3333, 0.2178], ["H", 0.6667, 0.6667, 0.2178], ["H", 0.8333, 0.0, 0.2178], ["H", 0.6667, 0.1667, 0.2178], ["H", 0.8333, 0.5, 0.2178], ["H", 0.0, 0.8333, 0.2178], ["H", 0.0, 0.3333, 0.2178], ["Ca", 0.5099, 0.8615, 0.8887], ["Ca", 0.6511, 0.1846, 0.8661], ["O", 0.6411, 0.2912, 0.5363], ["O", 0.7649, 0.7495, 0.5812], ["Ca", 0.8241, 0.8263, 0.9406], ["O", 0.5176, 0.509, 0.5376], ["O", 0.7582, 0.7084, 0.6455], ["O", 0.9815, 0.0739, 0.9242], ["Ca", 0.1679, 0.6791, 0.9459], ["Ca", 0.8687, 0.896, 0.617], ["Ca", 0.4606, 0.6922, 0.7168], ["O", 0.5205, 0.95, 0.8488], ["Ca", 0.9588, 0.4918, 0.6135], ["Ca", 0.1989, 0.8786, 0.8995], ["Ca", 0.4776, 0.8597, 0.6123], ["O", 0.3345, 0.1682, 0.9686], ["O", 0.7496, 0.9796, 0.6439], ["O", 0.6563, 0.1117, 0.902], ["Ca", 0.194, 0.3488, 0.6081], ["O", 0.6957, 0.9644, 0.7963], ["O", 0.3228, 0.2246, 0.5959], ["O", 0.371, 0.4783, 0.7367], ["O", 0.9814, 0.4638, 0.7424], ["O", 0.9359, 0.0788, 0.7364], ["Ca", 0.2537, 0.0327, 0.5677], ["Ti", 0.6784, 0.0312, 0.828], ["O", 0.6569, 0.3388, 0.759], ["O", 0.6772, 0.8317, 0.732], ["Ca", 0.5468, 0.4728, 0.7564], ["O", 0.1705, 0.8421, 0.9701], ["Ca", 0.5103, 0.8148, 0.9453], ["O", 0.0336, 0.3178, 0.638], ["Ca", 0.7944, 0.7159, 0.7151], ["Ti", 0.6541, 0.7969, 0.6666], ["O", 0.8387, 0.5158, 0.6952], ["O", 0.0831, 0.9872, 0.6419], ["O", 0.8395, 0.1749, 0.5379], ["O", 0.5025, 0.5043, 0.9682], ["O", 0.3294, 0.7884, 0.9139], ["Ca", 0.6828, 0.4754, 0.6632], ["O", 0.6721, 0.1906, 0.8179], ["Ca", 0.6378, 0.0908, 0.6637], ["Ca", 0.5465, 0.5636, 0.6208], ["Ca", 0.8318, 0.0438, 0.8951], ["O", 0.079, 0.6632, 0.6458], ["O", 0.8184, 0.3129, 0.5809], ["O", 0.1636, 0.2497, 0.6927], ["Ca", 0.1921, 0.684, 0.5625], ["O", 0.811, 0.1003, 0.8528], ["O", 0.3529, 0.6797, 0.5376], ["Ca", 0.7837, 0.4714, 0.5588], ["Ca", 0.8482, 0.0007, 0.562], ["O", 0.1095, 0.4773, 0.5848], ["O", 0.3195, 0.8819, 0.5882], ["Ca", 0.0653, 0.6359, 0.7139], ["O", 0.3381, 0.182, 0.5372], ["O", 0.8516, 0.9168, 0.6892], ["O", 0.2252, 0.5813, 0.6954], ["Ti", 0.7697, 0.02, 0.7167], ["Ca", 0.7916, 0.8898, 0.7669], ["Ca", 0.3328, 0.3436, 0.9467], ["Ca", 0.3483, 0.4494, 0.6766], ["Ca", 0.8327, 0.5209, 0.9469], ["O", 0.0073, 0.743, 0.9231], ["O", 0.3176, 0.0926, 0.9159], ["O", 0.675, 0.0849, 0.7365], ["O", 0.6707, 0.9827, 0.5892], ["O", 0.8415, 0.6703, 0.537], ["O", 0.8318, 0.189, 0.6932], ["Ca", 0.8644, 0.5214, 0.7698], ["Ca", 0.3185, 0.7596, 0.6643], ["O", 0.5688, 0.8831, 0.6868], ["O", 0.9942, 0.1977, 0.5842], ["O", 0.6674, 0.3232, 0.9673], ["O", 0.1454, 0.3357, 0.5389], ["O", 0.8313, 0.6767, 0.9699], ["Ca", 0.5392, 0.6929, 0.5613], ["Ca", 0.7688, 0.3163, 0.7225], ["O", 0.9957, 0.9707, 0.5382], ["O", 0.4132, 0.9745, 0.6433], ["O", 0.9702, 0.6559, 0.5842], ["O", 0.6652, 0.8707, 0.5359], ["Ca", 0.8175, 0.1743, 0.6137], ["O", 0.992, 0.4894, 0.9682], ["Ca", 0.085, 0.0441, 0.7123], ["O", 0.4814, 0.7001, 0.6466], ["Ca", 0.9651, 0.4194, 0.6679], ["O", 0.6636, 0.8303, 0.9113], ["O", 0.4537, 0.379, 0.6488], ["O", 0.5914, 0.6306, 0.6887], ["Ca", 0.9815, 0.7942, 0.6667], ["O", 0.0415, 0.9332, 0.5875], ["Ca", 0.6471, 0.1356, 0.7765], ["Ca", 0.3459, 0.155, 0.6334], ["Ti", 0.9949, 0.3357, 0.5634], ["Ti", 0.9338, 0.7839, 0.5665], ["Ca", 0.339, 0.3555, 0.5613], ["O", 0.1552, 0.3217, 0.9694], ["O", 0.6913, 0.8617, 0.9698], ["O", 0.9898, 0.4873, 0.5388], ["O", 0.7631, 0.3293, 0.6434], ["Ca", 0.5049, 0.1381, 0.9407], ["Ca", 0.985, 0.1246, 0.6639], ["Ca", 0.1351, 0.3703, 0.7258], ["O", 0.3313, 0.6621, 0.969], ["Ca", 0.6309, 0.1105, 0.5597], ["O", 0.7789, 0.6644, 0.7589], ["Ca", 0.9363, 0.1614, 0.956], ["Ca", 0.1436, 0.9944, 0.9455], ["O", 0.055, 0.8296, 0.7073], ["Ca", 0.1477, 0.8436, 0.6156], ["O", 0.9884, 0.0004, 0.9715], ["O", 0.1603, 0.838, 0.5387], ["O", 0.4046, 0.5494, 0.5919], ["O", 0.5094, 0.9945, 0.9687]]}, "definitions": "The barrier for holes is the channel's valence edge less the insulator's, and that for electrons is the insulator's conduction edge less the channel's. By our own rule, the glass's valence edge passes over one filled level for every 20 anions, which in oxides usually puts it 0.2 to 0.7 eV under the highest, and with nitrogen can put it further. Its conduction edge passes over up to as many empty levels that are spread over fewer than ten atoms.", "run_times": ["r²SCAN and HSE06 on the channel's crystal (8 atoms): 8 s on 16 vCPUs (Intel Xeon).", "melt, quench and vibrations of the glass with PET-MAD, 6 runs (111 atoms): 1,732 to 2,716 s each on 4 vCPUs (AMD EPYC).", "r²SCAN relaxation of the glass in the DFT code, 6 runs (111 atoms): 179 to 905 s each on 16 vCPUs (AMD EPYC, Intel Xeon).", "levels of the glass in the DFT code, once with HSE06 and twice with dielectric-dependent PBE0, 6 runs (111 atoms): 322 to 763 s each on 16 vCPUs (AMD EPYC, Intel Xeon).", "melt and quench of the insulator on the channel with PET-MAD, 10 runs (283 atoms): 867 to 1,650 s each on 16 vCPUs (AMD EPYC, Intel Xeon).", "r²SCAN relaxation of the stack in the DFT code, 10 runs (379 atoms): 303 to 1,277 s each on 16 vCPUs (AMD EPYC, Intel Xeon)."]}